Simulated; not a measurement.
{"conductor": "W (bcc)", "boundary": "Σ5 (210)[001] symmetric tilt boundary", "disorientation_deg": 36.9, "guest": "H", "series": ["The resistance that guests add to the Σ5 (210)[001] symmetric tilt boundary of W (bcc)", "The resistance that H adds to conductors' grain boundaries"], "method": "Landauer transmission at zero bias between two semi-infinite perfect crystals, from plane-wave PAW DFT in our DFT code, in r²SCAN, PBEsol, LAK (the meta-GGA of Lebeda, Aschebrock and Kümmel) and PBEsol+SOC (with spin–orbit coupling), all on one structure. The junction's potential comes from a slab of 278 atoms, with about 15 Å or more of each crystal, k-points that span 38 Å or more, a Gaussian smearing of 0.1 eV and no search for lower electronic states. Each crystal's potential comes from a bulk run of its own. The plane waves fade out smoothly around 510 eV in r²SCAN, 480 eV in PBEsol, 570 eV in LAK and 480 eV in PBEsol+SOC. The conductance per area, G, is averaged over the electrons' energies at 300 K, with the atoms at rest, and is summed over 455 inequivalent k-points in r²SCAN, which the program refined. With G₁ and G₂ the perfect crystals' ballistic conductances, the specific resistance is 1/G − (1/G₁ + 1/G₂)/2, a formula that takes the arriving electrons' directions to be randomised. 1 fΩ m² is 10⁻¹⁵ Ω m². Those sizes and methods are of the cell with 1.11 guests per nm². The clean boundary has the same cutoffs, in its own repeat.", "structure_found_by": "The clean boundary is flat, ordered and at 0 K. 7,752 trials on interatomic potentials, ranked by the learned potential PET-MAD, proposed its forms. r²SCAN relaxed the best in a periodic bicrystal, whose boundaries are about 13 Å apart, and this is the lowest that ended soundly, or the simplest that ties with it. It was then set between two perfect crystals at r²SCAN's lattice, which were held at the offset of that bicrystal's grains, and r²SCAN relaxed the 20 Å between them again, in a slab with about 7 Å or more of each. At 1.11 guests per nm², a learned potential proposed the guest's sites, r²SCAN relaxed 11 of them, and the lowest sound one was taken. Every cell was relaxed as a bicrystal with guests at one of its two boundaries, whose grains could part and slide, and then between perfect crystals as the clean one was. The guests are an ordered array, and not a random one. The dilute guest had no moment over 0.1 μB, so no cell has spin.", "tests": "On 15 ordered grain boundaries in 11 conductors, 25 Å of each crystal in the slab changed the resistance by at most 0.5%. Relaxing a region about 10 Å thicker around each of those boundaries changed its resistance by at most 2%. As a second code, SIESTA with TBtrans repeated 200 of our smaller ordered boundaries in PBEsol, on the same structures and by the same formula. Of those, 95 had a guest, and 183 were drawn at random. It gave no result on 2 more. Our DFT code's whole resistance differed from SIESTA's by a median 1.3%, and by at most 20%. In seven null tests, in which the guest was the host's own atom in a shaken supercell, the resistance came within 1.5% of the clean boundary's, and our margin for a real change is twice that. Without the refined run, what the guests add in the main method moved by a median 0.2% of the clean boundary's resistance, and by at most 3%, in 51 cells of 19 cases. A null test at copper's coherent twin was then 3.6% off, so without that run the margin is 7% at a boundary that reflects under a tenth.", "lab_check": "We found no usable measurement of what a known amount of an impurity adds to a boundary's resistance. On elemental metals' clean boundaries this method missed its lab check, as in earlier studies, since real polycrystals resisted up to several times as much.", "the_dilute_site": {"about": "In r²SCAN, PBEsol and RPBE, on r²SCAN's structures, scaled to each method's lattice, at a fixed length and at 0 K. A negative energy favours the boundary over the guest's lowest site in the bulk. In 20 tests, twice the area moved such an energy by about 0.04 eV on average (3 to 6% of the mean size), and by 0.2 eV at most. The lab check above isn't of these energies.", "sort": "an added atom", "distance_from_the_boundary's_plane_A": 0.24, "segregation_energy_eV": {"r²SCAN": -1.03, "PBEsol": -1.05, "RPBE": -0.97}}, "by_coverage": [{"guests_per_nm2": 1.11, "guests'_spacing_along_their_rows_and_between_those_A": [7.1, 12.7], "doubts": ["Some of these results are doubtful; see the notes after them."], "results": {"r²SCAN": {"specific_resistance_fOhm_m2": 1.42, "conductance_per_fOhm_m2": 0.3859, "perfect_crystal's_ballistic_conductance_per_fOhm_m2": 0.852, "percent_of_channels_reflected": 54.7, "program's_estimate_of_the_k_sum's_error_in_the_conductance_percent": 0.8}, "PBEsol": {"specific_resistance_fOhm_m2": 1.34, "conductance_per_fOhm_m2": 0.4148, "perfect_crystal's_ballistic_conductance_per_fOhm_m2": 0.934, "percent_of_channels_reflected": 55.6, "program's_estimate_of_the_k_sum's_error_in_the_conductance_percent": 0.7}, "LAK": {"specific_resistance_fOhm_m2": 1.59, "conductance_per_fOhm_m2": 0.3416, "perfect_crystal's_ballistic_conductance_per_fOhm_m2": 0.746, "percent_of_channels_reflected": 54.2, "program's_estimate_of_the_k_sum's_error_in_the_conductance_percent": 0.7}, "PBEsol+SOC": {"specific_resistance_fOhm_m2": 1.6, "conductance_per_fOhm_m2": 0.3491, "perfect_crystal's_ballistic_conductance_per_fOhm_m2": 0.791, "percent_of_channels_reflected": 55.9, "program's_estimate_of_the_k_sum's_error_in_the_conductance_percent": 0.9}}, "clean_boundary's_specific_resistance_fOhm_m2": {"r²SCAN": 1.42, "PBEsol": 1.33, "LAK": 1.59, "PBEsol+SOC": 1.59}, "added_resistance_fOhm_m2": {"r²SCAN": 0.0, "PBEsol": 0.01, "LAK": 0.0, "PBEsol+SOC": 0.01}, "added_as_percent_of_the_clean": {"r²SCAN": 0, "PBEsol": 1, "LAK": 0, "PBEsol+SOC": 0}, "agreement": "The change is within our margin of 3% in every method.", "in_r²SCAN": {"guest's_neighbours_within_1.25_times_its_shortest_bonds_A": {"W": [1.96, 1.99, 2.03, 2.07]}, "widening_over_the_clean_boundary_A": 0.02, "grains'_slide_from_the_start_A": 0.02, "largest_change_in_a_distance_under_3.5_A_from_the_start_A": 0.02, "guest's_Bader_charge_e": -0.53}, "notes_on_the_results": {"doubts": ["In r²SCAN and PBEsol and LAK and PBEsol+SOC this cell or the clean one lacks the second, refined self-consistent run, so their difference is less sure.", "In the transmission's longer slab r²SCAN leaves a force of 0.14 eV/Å on a relaxed atom."]}}], "the_boundary": {"about": "In r²SCAN, for the clean boundary in the periodic bicrystal. A bond joins atoms within 3.83 Å. An atom is disturbed if its neighbours lie, as a root mean square, over a tenth of the shortest bond from their places in either grain.", "lattice_constants_A": [3.169, 3.169, 3.169], "energy_J_m2": 2.856, "excess_volume_A3_per_A2": 0.3, "repeat's_area_A2": 89.8, "the_boundary's_plane_is": "no mirror or glide plane", "disturbed_atoms_per_nm2": 36.7, "net_bonds_missing_per_nm2": 4.5, "shortest_distances_A": {"bicrystal": {"W–W": 2.52}, "bulk": {"W–W": 2.74}}}, "structure_at_1.11_guests_per_nm2": {"guest's_place_among_the_atoms_between_counted_from_0": 53, "repeat_in_the_plane_A": [[12.676, 0.0, 0.0], [0.0, 7.0861, 0.0]], "lower_crystal": {"fills_the_heights_below_A": 3.428, "vectors_A": [[3.169, 0.0, 0.0], [0.0, 7.0861, 0.0], [-1.5845, 2.1258, 0.7086]], "atoms_A": [["W", 2.4, 7.087, 6.616]]}, "atoms_between_A": [["W", 8.741, 5.672, 3.776], ["W", 11.908, 5.672, 3.782], ["W", 2.396, 5.671, 3.778], ["W", 5.567, 5.672, 3.773], ["W", 7.155, 0.711, 4.489], ["W", 10.326, 0.711, 4.495], ["W", 0.813, 0.71, 4.497], ["W", 3.979, 0.711, 4.49], ["W", 5.567, 2.831, 5.19], ["W", 8.742, 2.831, 5.197], ["W", 11.908, 2.831, 5.206], ["W", 2.394, 2.831, 5.202], ["W", 3.978, 4.962, 5.903], ["W", 7.155, 4.963, 5.899], ["W", 10.326, 4.961, 5.908], ["W", 0.813, 4.96, 5.911], ["W", 5.565, 0.006, 6.603], ["W", 8.747, 0.006, 6.613], ["W", 2.389, 0.003, 6.622], ["W", 11.91, 0.0, 6.641], ["W", 7.154, 2.12, 7.326], ["W", 3.98, 2.12, 7.333], ["W", 10.326, 2.119, 7.344], ["W", 0.812, 2.117, 7.349], ["W", 5.567, 4.246, 7.983], ["W", 8.739, 4.248, 8.001], ["W", 2.398, 4.246, 8.018], ["W", 11.908, 4.242, 8.034], ["W", 7.155, 6.395, 8.714], ["W", 3.974, 6.392, 8.727], ["W", 10.332, 6.386, 8.748], ["W", 0.812, 6.381, 8.765], ["W", 5.567, 1.415, 9.453], ["W", 8.741, 1.407, 9.469], ["W", 2.396, 1.399, 9.483], ["W", 11.908, 1.386, 9.526], ["W", 7.138, 3.557, 10.107], ["W", 3.999, 3.548, 10.116], ["W", 10.307, 3.543, 10.124], ["W", 0.823, 3.539, 10.131], ["W", 5.564, 5.71, 10.71], ["W", 8.717, 5.695, 10.764], ["W", 2.446, 5.68, 10.834], ["W", 11.902, 5.615, 10.905], ["W", 7.166, 0.728, 11.689], ["W", 3.963, 0.708, 11.719], ["W", 10.333, 0.659, 11.761], ["W", 0.815, 0.624, 11.79], ["W", 5.568, 2.887, 12.182], ["W", 8.707, 2.92, 12.181], ["W", 2.416, 2.916, 12.185], ["W", 11.887, 2.993, 12.19], ["W", 6.973, 5.348, 12.936], ["H", 11.925, 0.176, 12.995], ["W", 4.399, 5.365, 13.08], ["W", 9.46, 5.415, 13.264], ["W", 1.888, 5.352, 13.377], ["W", 11.983, 5.361, 13.583], ["W", 7.146, 2.966, 14.28], ["W", 3.931, 2.942, 14.292], ["W", 10.324, 2.947, 14.3], ["W", 0.772, 2.928, 14.301], ["W", 5.552, 0.641, 14.677], ["W", 8.677, 0.691, 14.712], ["W", 2.393, 0.722, 14.752], ["W", 11.869, 0.792, 14.855], ["W", 7.131, 5.68, 15.554], ["W", 3.899, 5.705, 15.632], ["W", 10.302, 5.735, 15.735], ["W", 0.779, 5.747, 15.767], ["W", 5.528, 3.571, 16.338], ["W", 8.72, 3.578, 16.35], ["W", 2.347, 3.579, 16.362], ["W", 11.881, 3.6, 16.382], ["W", 7.115, 1.422, 16.964], ["W", 3.952, 1.431, 16.989], ["W", 10.281, 1.447, 17.022], ["W", 0.784, 1.451, 17.032], ["W", 5.536, 6.415, 17.71], ["W", 8.688, 6.423, 17.733], ["W", 2.377, 6.426, 17.752], ["W", 11.869, 6.43, 17.777], ["W", 7.114, 4.279, 18.443], ["W", 3.952, 4.28, 18.458], ["W", 10.282, 4.285, 18.485], ["W", 0.782, 4.284, 18.497], ["W", 5.535, 2.154, 19.129], ["W", 8.694, 2.156, 19.139], ["W", 2.371, 2.156, 19.147], ["W", 11.869, 2.158, 19.16], ["W", 7.111, 0.035, 19.844], ["W", 3.959, 0.037, 19.855], ["W", 10.276, 0.042, 19.872], ["W", 0.785, 0.043, 19.88], ["W", 5.535, 4.995, 20.569], ["W", 2.37, 4.998, 20.578], ["W", 11.869, 4.999, 20.585], ["W", 8.695, 4.998, 20.573], ["W", 7.114, 2.867, 21.274], ["W", 3.953, 2.866, 21.279], ["W", 0.782, 2.869, 21.293], ["W", 10.28, 2.868, 21.288], ["W", 8.696, 0.747, 21.988], ["W", 5.534, 0.747, 21.983], ["W", 2.368, 0.747, 21.991], ["W", 11.869, 0.747, 21.994], ["W", 10.281, 5.708, 22.706], ["W", 7.115, 5.708, 22.701], ["W", 3.951, 5.708, 22.703], ["W", 0.781, 5.708, 22.709]], "upper_crystal": {"fills_the_heights_above_A": 23.054, "vectors_A": [[-3.169, 0.0, 0.0], [0.0, -7.0861, 0.0], [1.5845, -2.1258, 0.7086]], "atoms_A": [["W", 3.947, 7.123, 19.865]]}}, "run_times": ["r²SCAN relaxation between two leads, in our DFT code (189 atoms): 26 s on one H200.", "r²SCAN relaxation of a bicrystal and its third vector, in our DFT code (147 atoms): 368 s on 32 vCPUs (Intel Xeon).", "r²SCAN relaxation of a bicrystal and its third vector, in our DFT code (146 atoms): 19 s on one H100.", "r²SCAN relaxation between two leads, in our DFT code (190 atoms): 725 s on 32 vCPUs (Intel Xeon).", "r²SCAN transmission in our DFT code (278 atoms): 20,998 s on 32 vCPUs (AMD EPYC).", "PBEsol transmission in our DFT code (278 atoms): 15,848 s on 32 vCPUs (AMD EPYC).", "LAK transmission in our DFT code, in which at least one calculation stopped for want of memory (278 atoms): 1,377 s on 32 vCPUs (Intel Xeon).", "LAK transmission in our DFT code, 2 runs (277 to 278 atoms): 710 to 870 s each on one H100.", "transmission in our DFT code, with no result as it ran out of memory: 150 s on one H100.", "PBEsol+SOC transmission in our DFT code, in which at least one calculation stopped for want of memory, 2 runs: 5 to 2,390 s each on 32 vCPUs (AMD EPYC).", "PBEsol+SOC transmission in our DFT code, 2 runs (277 to 278 atoms): 7,721 to 9,516 s each on one H100.", "r²SCAN transmission in our DFT code (277 atoms): 648 s on one H100.", "PBEsol transmission in our DFT code (277 atoms): 542 s on one H100.", "transmission in our DFT code, with no result as it passed its time limit: 7,204 s on one H100."]}